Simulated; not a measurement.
{"formula": "BaSr2As4", "space_group": "Fdd2", "property": "effective masses", "method": {"name": "r²SCAN+rVV10 without spin–orbit coupling or phonons, as the bare bands' conductivity masses, averaged over each edge's carriers at 300 K", "program": "The DFT code and BoltzTraP2 26.3.1", "known_error": "In our tests against HSE06 with spin–orbit coupling, r²SCAN's mean masses were 8% off for the electrons of 12 semiconductors and 13% off for the holes of nine, which were mostly too light."}, "notes": ["A carrier's mass is the harmonic mean over directions.", "The distance to the next band is the least at one k-point, among the states within 0.1 eV of the edge.", "Coordinates of k are in the reciprocal axes of the conventional cell."], "caution": "The crystal's structure or ground state is in some doubt; see the notes after the results.", "values": {"electron_mass_mₑ": 0.53, "electron_masses_by_direction_mₑ": {"along a": 0.24, "along c": 1.3, "along b": 1.4}, "electron_density_of_states_mass_mₑ": 0.73, "effective_density_of_conduction_states_at_300_K_per_cm3": 1.6e+19, "conduction_bottom_at": "Γ", "distance_to_the_next_conduction_band_eV": 0.13, "hole_mass_mₑ": 2.0, "hole_masses_by_direction_mₑ": {"along a": 1.2, "along c": 1.8, "along b": 5.8}, "hole_density_of_states_mass_mₑ": 4.1, "effective_density_of_valence_states_at_300_K_per_cm3": 2.1e+20, "valence_top_at": "near k = (0, 0, 0.42)", "distance_to_the_next_valence_band_eV": 0.0}, "structure": {"cell": {"a": 14.885, "b": 18.065, "c": 6.208}, "sites": [["Ba", "8a", 0, 0, 0], ["Sr", "16b", 0.0024, 0.166, 0.4804], ["As", "16b", 0.0819, 0.3278, 0.5015], ["As", "16b", 0.087, 0.4971, 1.0029]], "relaxed_in": "r²SCAN+rVV10", "starting_structure": "a calculated one, made by putting other elements into a structure from the Materials Project or the Crystallography Open Database and relaxing it with the learned potential PET-OMat"}, "ground_state": {"method": "r²SCAN+rVV10", "program": "dft", "energy_above_hull_meV_per_atom": 12, "magnetic_order": "none"}, "notes_on_the_results": {"notes": ["The remaining notes are on the crystal's structure and ground state.", "At its size, the gap in r²SCAN+rVV10 is typically 20 to 40% too narrow, by our tests, and can be under half the real one."]}, "run_times": {"this_property": ["r²SCAN+rVV10 single point with band energies, 6 runs (14 atoms, 75 k-points): from 17 s (bands at 37 k-points) to 53 s (bands at 254 k-points) on 16 vCPUs (AMD EPYC), summing to 4.2 min.", "r²SCAN+rVV10 single point with band energies (14 atoms, 75 k-points, bands at 1 k-point): 27 s on 4 vCPUs (AMD EPYC).", "BoltzTraP2, band interpolation and Boltzmann transport (14 atoms, 6 bands, 710 irreducible k-points): 19 s on 4 vCPUs (Intel Xeon).", "Together these used 69 vCPU-minutes."]}}